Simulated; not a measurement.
{"formula": "Cs2BaHgF6", "space_group": "Fm-3m", "property": "effective masses", "method": {"name": "r²SCAN without spin–orbit coupling or phonons, as the bare bands' conductivity masses, averaged over each edge's carriers at 300 K", "program": "The DFT code and BoltzTraP2 26.3.1", "known_error": "In our tests against HSE06 with spin–orbit coupling, r²SCAN's mean masses were 8% off for the electrons of 12 semiconductors and 13% off for the holes of nine, which were mostly too light."}, "notes": ["The distance to the next band is the least at one k-point, among the states within 0.1 eV of the edge.", "Spin–orbit coupling on its heavy atoms can change the masses markedly.", "The remaining notes are on the crystal's structure and ground state.", "The gap of a halide in r²SCAN is typically 25 to 35% too narrow, by our tests.", "With spin–orbit coupling a gap in r²SCAN is usually too narrow, so it needn't be nearer the real one than the gap without."], "structure": {"cell": {"a": 9.626}, "sites": [["Cs", "8c", 0.25, 0.25, 0.25], ["Ba", "4a", 0, 0, 0], ["Hg", "4b", 0.5, 0.5, 0.5], ["F", "24e", 0.2615, 0, 0]], "relaxed_in": "r²SCAN", "starting_structure": "a calculated one from the Alexandria database"}, "values": {"electron_mass_mₑ": 0.69, "electron_density_of_states_mass_mₑ": 0.66, "effective_density_of_conduction_states_at_300_K_per_cm3": 1.4e+19, "conduction_bottom_at": "Γ", "distance_to_the_next_conduction_band_eV": 2.9, "hole_mass_mₑ": 1.5, "hole_density_of_states_mass_mₑ": 12, "effective_density_of_valence_states_at_300_K_per_cm3": 1e+21, "valence_top_at": "L", "distance_to_the_next_valence_band_eV": 0.0}, "ground_state": {"method": "r²SCAN", "program": "dft", "energy_above_hull_meV_per_atom": 60, "magnetic_order": "none"}, "notes_on_the_results": {"notes": ["Two bands meet at the valence top, to within 5 meV."]}, "run_times": {"this_property": ["r²SCAN single point with band energies, 4 runs (10 atoms, 4×4×4 k-mesh): from 6 s (bands at 1 k-point) to 26 s (bands at 96 k-points) on 4 vCPUs (Intel Xeon), summing to 57 s.", "r²SCAN single point with band energies, 3 runs (10 atoms, 4×4×4 k-mesh): from 4 s (bands at 246 k-points) to 16 s (bands at 320 k-points) on 16 vCPUs, summing to 33 s.", "BoltzTraP2, band interpolation and Boltzmann transport (10 atoms, 3 bands, 396 irreducible k-points): 11 s on 4 vCPUs (Intel Xeon).", "Together these used 13 vCPU-minutes."]}}